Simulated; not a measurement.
{"material": "amorphous Al₆₂Hf₃₈ oxynitride with 12% N", "family": "amorphous high-κ oxides", "design": {"base": "Hf", "second": "Al", "second_percent": 62, "third": null, "third_percent": 0, "fourth": null, "fourth_percent": 0, "nitrogen": 12}, "nominal_atomic_percent": {"Al": 23.9, "Hf": 14.65, "N": 7.37, "O": 54.08}, "method": "One cell of this glass, which learned potentials quenched from the melt and DFT then relaxed. One cell's values scatter about the glass's. Springs kept the hot anions from pairing. So fast a quench leaves more disorder than a real glass has, and the composition may really crystallise or unmix. VASP then calculated the cells in r²SCAN+rVV10 at one k-point, without spin. A cell counts as relaxed if no force is over 0.15 eV/Å. A learned potential proposes how the ions follow a strain or a field, and directions in which it slides are pinned. That can leave one cell's modulus a fifth too high. The moduli are Voigt's averages, an upper bound. Neighbours are counted within 1.32 times the cation's usual distance to its three nearest anions, and their means are over the cations. The mean bond length averages each kind of bond's median. The formation energy is from the elements' crystals and molecules, whose runs had their own cutoff and k-meshes, with no correction. The electrons' responses are plain r²SCAN's. The spectrum is of independent electrons on a finer mesh, with the empty bands raised by HSE06's shift. Tauc's line is fitted where α is 30,000 to 200,000 per cm, and no gap is given where it ends well below the cells' lowest transitions. The index is at 633 nm, from ε∞ in a finite field, with that spectrum's dispersion.", "check_against_measurements": {"summary": "Against measurements on dense films and bulk glasses of oxides and oxynitrides, this method's mean error, and its root-mean-square error in a change, were: density 1% low and 5% (45 cases); Young's modulus 18% low and 21% (29 cases); index 1% high and 3% (34 cases); dielectric constant κ 3% low and 37% (76 cases); Tauc gap 13% low and 23% (31 cases, and 1 with no value). Over amorphous materials of all sorts, they were 1% high and 2% for 50 bond lengths, and 1% high and 13% for 53 coordination numbers. No formation energy or thermal conductivity was compared.", "properties": {"density": {"bar": "met", "least_change_taken_as_resolved": "12%"}, "Young's modulus": {"bar": "missed, with an error in a change of 21% (23% among films), against a bar of 11% and 64% for predicting no change", "least_change_taken_as_resolved": "26%"}, "refractive index": {"bar": "missed, with an error in a change of 4.1% among films, against a bar of 3.5% and 19% for predicting no change", "least_change_taken_as_resolved": "7%"}, "dielectric constant κ": {"bar": "missed, with an error in a change of 37% (45% among films), against a bar of 15% and 90% for predicting no change", "least_change_taken_as_resolved": "57%"}, "Tauc gap": {"bar": "missed, with an error in a change of 23%, against a bar of 9% and 39% for predicting no change", "least_change_taken_as_resolved": "26%"}, "mean bond length": {"bar": "missed, with an error in a change of 2.7% among films, against a bar of 2% and 22% for predicting no change", "least_change_taken_as_resolved": "4%"}, "mean coordination number": {"bar": "missed, with an error in a change of 13% (15% among films), against a bar of 10% and 69% for predicting no change", "least_change_taken_as_resolved": "17%"}}}, "atoms_in_the_cell": {"Al": 23, "Hf": 14, "N": 7, "O": 52}, "density_g_per_cm3": 6.01, "youngs_modulus_gpa": 158.216, "mean_coordination": 5.135, "mean_bond_length_angstrom": 1.954, "formation_energy_ev_per_atom": -3.163, "bulk_modulus_gpa": 139.163, "shear_modulus_gpa": 60.364, "failures": [], "structure_from_the_learned_potential": {"cubic_cell_side_angstrom": 10.405, "positions_angstrom": {"Al": [[5.956, 1.628, 8.22], [8.735, 2.486, 7.531], [3.099, 0.922, 6.825], [9.275, 2.151, 4.73], [3.672, 8.623, 5.182], [4.432, 9.427, 8.504], [9.887, 1.8, 0.285], [4.021, 3.807, 6.665], [9.831, 5.531, 6.669], [8.522, 4.192, 2.155], [2.02, 6.096, 5.474], [7.537, 6.815, 0.997], [2.594, 5.033, 8.869], [6.536, 2.829, 4.465], [9.619, 7.468, 9.389], [1.197, 4.88, 2.825], [6.893, 8.075, 7.788], [1.249, 8.325, 3.235], [7.287, 0.198, 5.924], [4.467, 6.736, 6.891], [1.671, 7.131, 0.587], [1.052, 2.544, 7.582], [4.655, 6.244, 0.704]], "Hf": [[6.847, 4.636, 6.717], [3.897, 9.114, 1.347], [6.078, 4.162, 9.714], [2.947, 2.646, 0.39], [1.578, 1.298, 2.894], [7.834, 9.952, 9.959], [4.006, 3.943, 3.524], [1.316, 10.187, 9.724], [4.608, 0.715, 3.751], [8.278, 9.707, 2.898], [5.753, 7.059, 3.395], [9.849, 4.596, 9.433], [6.569, 1.907, 1.491], [8.945, 6.603, 3.984]], "N": [[7.974, 4.091, 8.386], [5.391, 2.566, 2.999], [7.494, 5.917, 2.643], [5.266, 4.173, 5.234], [1.267, 1.32, 0.701], [5.41, 3.367, 7.854], [3.115, 5.494, 7.068]], "O": [[5.516, 7.782, 1.531], [9.761, 3.553, 0.856], [9.859, 4.964, 3.128], [0.401, 4.27, 7.444], [3.372, 9.826, 9.843], [9.768, 6.346, 8.144], [2.351, 3.74, 1.938], [8.017, 8.598, 1.029], [8.383, 8.445, 8.662], [4.73, 7.106, 5.177], [7.965, 2.849, 3.293], [7.899, 3.082, 5.756], [1.38, 6.547, 2.246], [6.605, 1.155, 9.854], [7.379, 8.204, 3.889], [9.025, 6.253, 0.155], [0.698, 8.225, 9.884], [6.004, 8.958, 9.09], [9.711, 0.133, 9.646], [0.278, 6.265, 5.38], [2.707, 2.616, 6.606], [9.84, 8.242, 3.214], [9.97, 2.479, 8.945], [6.029, 1.212, 5.18], [1.956, 8.819, 1.606], [6.39, 0.085, 2.52], [2.18, 3.27, 9.063], [4.051, 4.94, 9.946], [4.566, 0.644, 7.811], [1.219, 10.049, 3.723], [8.262, 5.826, 5.798], [1.702, 0.704, 7.941], [3.4, 7.347, 0.228], [3.857, 8.36, 7.219], [2.268, 4.849, 4.276], [6.098, 6.466, 7.524], [8.546, 0.892, 1.292], [4.34, 8.968, 3.467], [1.307, 5.659, 9.92], [6.805, 9.043, 6.391], [8.537, 0.445, 4.63], [3.533, 10.355, 5.451], [10.069, 2.043, 6.399], [3.637, 0.69, 1.849], [7.286, 3.686, 0.863], [0.179, 2.398, 3.617], [4.568, 5.578, 2.402], [7.545, 1.099, 7.492], [3.08, 2.089, 3.997], [2.216, 7.728, 4.728], [4.943, 2.67, 0.302], [6.29, 6.071, 10.345]]}}, "structure_relaxed_by_dft": {"cubic_cell_side_angstrom": 10.381, "positions_angstrom": {"Al": [[5.94, 1.624, 8.186], [8.716, 2.473, 7.516], [3.08, 0.916, 6.799], [9.263, 2.144, 4.713], [3.67, 8.602, 5.167], [4.418, 9.41, 8.488], [9.872, 1.8, 0.286], [4.002, 3.798, 6.647], [9.816, 5.532, 6.646], [8.497, 4.193, 2.163], [2.016, 6.089, 5.461], [7.496, 6.805, 0.998], [2.581, 5.019, 8.846], [6.526, 2.828, 4.452], [9.588, 7.448, 9.379], [1.177, 4.849, 2.824], [6.879, 8.052, 7.776], [1.249, 8.31, 3.227], [7.277, 0.186, 5.904], [4.454, 6.723, 6.887], [1.676, 7.113, 0.591], [1.045, 2.536, 7.559], [4.641, 6.225, 0.696]], "Hf": [[6.829, 4.619, 6.697], [3.912, 9.104, 1.337], [6.073, 4.136, 9.695], [2.953, 2.651, 0.373], [1.588, 1.316, 2.877], [7.815, 9.938, 9.924], [3.995, 3.932, 3.518], [1.31, 10.153, 9.705], [4.608, 0.711, 3.746], [8.27, 9.677, 2.875], [5.732, 7.038, 3.389], [9.823, 4.581, 9.413], [6.567, 1.904, 1.498], [8.917, 6.607, 3.986]], "N": [[7.931, 4.048, 8.382], [5.382, 2.567, 2.994], [7.472, 5.892, 2.644], [5.256, 4.17, 5.23], [1.272, 1.318, 0.692], [5.377, 3.356, 7.835], [3.1, 5.483, 7.051]], "O": [[5.52, 7.756, 1.517], [9.74, 3.547, 0.863], [9.822, 4.963, 3.139], [0.389, 4.264, 7.422], [3.372, 9.837, 9.829], [9.732, 6.328, 8.13], [2.332, 3.71, 1.937], [8.003, 8.575, 1.025], [8.367, 8.433, 8.638], [4.717, 7.085, 5.173], [7.953, 2.828, 3.283], [7.89, 3.081, 5.737], [1.377, 6.52, 2.243], [6.61, 1.177, 9.817], [7.365, 8.18, 3.874], [8.982, 6.23, 0.155], [0.689, 8.199, 9.882], [5.988, 8.943, 9.077], [9.692, 0.136, 9.615], [0.275, 6.285, 5.363], [2.691, 2.607, 6.58], [9.821, 8.231, 3.192], [9.952, 2.476, 8.924], [6.026, 1.212, 5.171], [1.976, 8.789, 1.609], [6.364, 0.073, 2.493], [2.163, 3.257, 9.024], [4.016, 4.896, 9.951], [4.552, 0.639, 7.779], [1.201, 10.042, 3.7], [8.238, 5.817, 5.797], [1.696, 0.693, 7.923], [3.402, 7.341, 0.202], [3.838, 8.345, 7.208], [2.253, 4.834, 4.274], [6.082, 6.447, 7.521], [8.543, 0.88, 1.297], [4.352, 8.937, 3.461], [1.303, 5.646, 9.899], [6.774, 9.012, 6.373], [8.518, 0.439, 4.612], [3.524, 10.327, 5.428], [10.051, 2.029, 6.382], [3.625, 0.701, 1.853], [7.277, 3.685, 0.874], [0.193, 2.428, 3.607], [4.547, 5.569, 2.391], [7.53, 1.086, 7.467], [3.086, 2.088, 4.0], [2.215, 7.719, 4.705], [4.94, 2.648, 0.315], [6.265, 6.046, 10.313]]}}, "run_times": ["melt and quench on the learned potential PET-MAD-S 1.6 (with VASP's single points, to correct its pressure), 6 runs (96 to 101 atoms): 5,642 to 6,851 s each on 4 vCPUs (AMD EPYC).", "r²SCAN+rVV10 relaxation in VASP, 6 runs (96 to 101 atoms): 237 to 784 s each on 16 vCPUs (AMD EPYC, Intel Xeon).", "r²SCAN response to a field in VASP, 4 runs (96 to 101 atoms): 1,113 to 1,369 s each on 16 vCPUs (AMD EPYC).", "r²SCAN+rVV10 force constants in VASP, 4 runs (96 to 101 atoms): 445 to 787 s each on 16 vCPUs (AMD EPYC, Intel Xeon).", "r²SCAN+rVV10 elastic constants in VASP, 6 runs (96 to 101 atoms): 666 to 999 s each on 16 vCPUs (AMD EPYC, Intel Xeon).", "HSE06 levels in VASP, 4 runs (96 to 101 atoms): 97 to 173 s each on 16 vCPUs (AMD EPYC, Intel Xeon).", "r²SCAN optical spectrum in VASP, 4 runs (96 to 101 atoms): 537 to 789 s each on 16 vCPUs (AMD EPYC, Intel Xeon)."]}